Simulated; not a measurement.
{"formula": "Ga(IO3)3", "space_group": "P6_3", "property": "point defect", "of": {"defect": "Zn on Ga's site"}, "method": {"name": "r²SCAN supercell at one k-point, searched from several starting structures in PBEsol, corrected for its size, and set against HSE06's band edges", "program": "VASP 6.6.1, with our DFT code for the band edges and the permittivity, and pydefect 0.10.1 for the correction", "known_error": "Twenty-four acceptors' levels were 0.26 eV from measured ones on average, and mostly too deep, and localised holes were up to 0.8 eV too deep; formation energies were 0.5 eV off for Schottky and Frenkel pairs, nearly all in halides, and a like calculation of neutral oxygen vacancies was 0.8 eV off."}, "notes": ["Charges from +3 to −1 were calculated, in a supercell of 78 atoms whose images lie 10.6 Å apart. There, at one mean-value k-point, away from Γ, VASP relaxed 16 defect structures with PBEsol, and then, with r²SCAN, the best at each charge that the defect held. A relaxation stops, often at its first step in the second functional, once it is predicted to gain under 4 meV more in the first or 8 meV in the second, and that gain is counted. One that runs out of steps may have up to 50 meV left. The size correction (after Kumagai and Oba) uses a static permittivity of 6.7 to 8.8 by axis.", "The remaining notes are on the crystal's structure and ground state.", "The gap in r²SCAN is typically 20 to 30% too narrow, by our tests."], "caution": "Some of these results are doubtful; see the notes after them.", "values": {"host_band_gap_eV": 4.91, "stable_charges": [3, 2, 0, -1], "further_charges_may_be_stable": true, "transition_levels": [{"charges": "+3/+2", "above_valence_band_eV": 0.47, "below_conduction_band_eV": 4.44}, {"charges": "+2/0", "above_valence_band_eV": null, "below_conduction_band_eV": null}, {"charges": "0/-1", "above_valence_band_eV": 1.27, "below_conduction_band_eV": 3.64, "kind": "hole localised at the defect"}], "formation_energy_with_fermi_level_at_valence_band_top_eV": {"+3": -0.36, "+2": 0.1, "+1": 0.8, "0": 1.49, "-1": 2.76}, "formation_energy_with_fermi_level_in_mid_gap_eV": 0.31, "growth_for_these_energies": {"chemical_potentials_from_elements_at_0_K_eV": {"Zn": -3.71, "Ga": -5.22}, "in_equilibrium_with": ["solid Ga₂O₃ from the Materials Project", "solid Zn(IO₃)₂ from the Materials Project"]}, "unpaired_electrons": {"+3": 0, "+2": 1, "0": 1, "-1": 0}, "capture_of_a_carrier": {"charge_before": 0, "captures": "electron", "zero_phonon_line_eV": 3.64, "relaxation_energy_eV": 0.99, "mean_phonon_energy_meV": 50, "huang_rhys_factor": 19.6, "classical_barrier_to_nonradiative_capture_eV": 1.78, "emission_peak_if_radiative_eV": 2.65, "emission_width_at_300_K_eV": 0.61}}, "structure": {"cell": {"a": 9.128, "c": 5.308}, "sites": [["Ga", "2b", "1/3", "2/3", 0], ["I", "6c", 0.0226, 0.3364, 0.642], ["O", "6c", 0.0482, 0.2207, 0.8928], ["O", "6c", 0.127, 0.5498, 0.7894], ["O", "6c", 0.1915, 0.7128, 0.2283]], "relaxed_in": "r²SCAN", "starting_structure": "a measured one from the Crystallography Open Database"}, "ground_state": {"method": "r²SCAN", "program": "our DFT code", "energy_above_hull_meV_per_atom": 0, "magnetic_order": "none"}, "notes_on_the_results": {"notes": ["Aligned by the mean electrostatic potential, HSE06's valence-band top lies 0.66 eV below r²SCAN's, and its conduction-band bottom 0.31 eV above r²SCAN's, whose gap is 3.93 eV with the supercell's settings. These values leave out spin–orbit coupling, which narrows the ground state's gap by 0.06 eV. Unless it is said below, a deep level stays put while those edges move, so its depth changes by that edge's shift.", "The level (+2/0) isn't settled, since if the localised hole comes out too deep, it comes out too near the valence band. The crossing (+2/−1) doesn't depend on that, and lies 0.88 eV above the valence-band top. At the level (0/−1) the hole is localised on a single O (one with 1 I neighbour). Its energy is taken from the orbital that it empties, in the distorted cell with that orbital filled, since r²SCAN would spread it out, and moves with the valence-band top from r²SCAN to HSE06.", "At a charge of −1, it has 6 O at 2.06 to 2.08 Å, where Ga had 6 O at 1.97 Å. At a charge of +2, with one unpaired electron and 86% of the atoms' spin on two O, it has 5 O at 1.94 to 2.18 Å, where Ga had 6 O at 1.97 Å (of which 1 O is now 2.75 Å away), and lies 0.5 Å off the site, and one O atom has moved 1.7 Å off its site, and two O have formed a bond of 1.30 Å. At a charge of +3, it has 5 O at 1.99 to 2.23 Å, where Ga had 6 O at 1.97 Å (of which 1 O is now 3.01 Å away), and lies 0.3 Å off the site, and one O atom has moved 2.2 Å off its site, and two O have formed a bond of 1.45 Å. At a charge of 0 the defect has the localised hole. 66% of its orbital is on one O, with 13% on another O nearby. The first O's bond to I, of 1.79 Å, lengthens by 0.08 Å.", "At a charge of +1 it or the atoms near it can rearrange, but the best such structure that was found misses being stable by 0.00 eV where it comes nearest: it has 5 O at 1.98 to 2.09 Å, where Ga had 6 O at 1.97 Å (of which 1 O is now 2.65 Å away), and lies 0.5 Å off the site, and one O atom has moved 1.7 Å off its site, and two O have formed a bond of 1.44 Å.", "By these energies the crystal can't form from I₂ and O₂ at 1000 K and 1 bar (−1.06 eV for I and −1.10 eV for O), so the growth that needs the least of those gases is taken, whether or not it is the best.", "At a charge of 0 the defect can capture an electron from the conduction-band bottom, which frees 3.64 eV. The atoms then move, by 4.8 amu^½ Å in mass-weighted distance, and give 0.99 eV to phonons, so the emission peaks at 2.65 eV. Of that relaxation, 0.26 eV is the correction for the cell's size, mostly for the ions' polarisation beyond it. The motion and its forces are only those within the cell. By the forces that set off that motion, the phonons' mean energy is 50 meV, and so the Huang–Rhys factor is 20. That makes the band 0.52 eV wide at half its height in the cold, and 0.61 eV at 300 K. The two states' parabolas cross 1.8 eV up, which is the classical barrier to capture without light. Any error in HSE06's gap passes into these energies. Stiff modes rule the phonons' mean energy, so the Huang–Rhys factor is a lower bound. The electron is taken from its band's edge, though by this method it first traps itself in this crystal, by 0.92 eV, which would lower the zero-phonon line by as much. In our tests in GaN, this method's emission peaks were 0.15 to 0.9 eV too low.", "By this method a hole also traps itself in the perfect crystal, by 0.68 eV, so no more than the rest of its depth binds it to the defect.", "These numbers aren't settled, and are only for information. Counted from the valence-band top, the runs put the level (+2/0) at 0.69 eV.", "With the Fermi level less than 0.12 eV above the valence-band top, or less than 2.15 eV below the conduction-band bottom, its energy is below zero, so it would form until it had pushed the Fermi level back.", "The level (+3/+2) lies inside r²SCAN's own valence band, and would leave the gap if it moved with that edge to HSE06's. By this method, the last hole at a charge of +3 is bound hardly more deeply, if at all, than one that traps itself in the perfect crystal, which gains 0.68 eV with its self-interaction avoided. So it may belong or pass to the host, and that charge may not be stable. This Zn has no valence electron left to give once the defect's charge is −1, so at +3 the further holes are on the host's atoms. Only the nearest neighbours are listed, so longer bonds may be left out. HSE06 often makes so wide a gap too narrow, by a few tenths of an eV or, in the widest, by over 2 eV, so levels may lie further from one edge or both than is given, and one just inside the true gap may be missed. The edges' error also passes into the formation energies of charged states, and of those with a shallow or localised carrier."]}, "run_times": {"this_property": ["Our DFT code, r²SCAN single point (26 atoms, 45 k-points): 16 s on 4 vCPUs (AMD EPYC).", "Our DFT code, HSE06 single point with band energies (26 atoms, 16 k-points, bands at 2 k-points): 63 s on 16 vCPUs (AMD EPYC).", "Our DFT code, r²SCAN single point with band energies (26 atoms, 96 k-points, bands at 4 k-points): 23 s on 4 vCPUs (AMD EPYC).", "Our DFT code, r²SCAN DFPT Γ-point phonons, permittivity and Born charges with their ground state (26 atoms, 45 k-points, further k-points of its own for the field's response): 76 s on 16 vCPUs (AMD EPYC).", "pydefect, finite-size charge corrections, 27 runs: 2 to 5 s each on 4 vCPUs, summing to 67 s.", "Its runs, timed or not, include those on the perfect crystal, and any on an element, but not those behind its hull of competing phases."]}}